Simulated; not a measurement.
{"formula": "Co5MnS8", "space_group": "F-43m", "property": "band gap", "method": {"name": "HSE06, without phonons or spin–orbit coupling", "program": "dft", "known_error": "In our tests on 44 magnetic insulators of 3d metals, HSE06 missed the measured gap, mostly an edge of absorption, by 0.7 eV on average, and was usually too wide."}, "notes": ["The least direct gap is taken within one spin.", "HSE06's band edges were sought on its k-mesh, at points where the ground state's bands lie at or near their edges, and where its own levels pointed to a narrower gap. So a place that symmetry doesn't fix is usually taken from those bands, and is only rough.", "HSE06 can open a false gap in a magnetic chalcogenide, pnictide or intermetallic compound of V, Cr, Fe, Co or Ni that is really a metal, or make a real gap far too wide: in one of our tests three times the measured one.", "Coordinates of k are in the reciprocal axes of the conventional cell.", "The remaining notes are on the crystal's structure and ground state.", "r²SCAN's large moments can open a gap in a chalcogenide or pnictide of Fe, Co or Ni that is really a metal, as FeSe is, though a real gap may also be over twice as wide.", "r²SCAN can choose the wrong magnetic order, or give one to a crystal that really has none."], "values": {"band_gap_eV": 1.55, "gap_type": "indirect", "valence_top_at": "near k = (0.33, 0.33, 0.33)", "conduction_bottom_at": "X", "least_direct_gap_eV": 2.02, "least_direct_gap_at": "X"}, "structure": {"cell": {"a": 9.547}, "sites": [["Co", "4a", 0, 0, 0], ["Co", "16e", 0.6252, 0.6252, 0.6252], ["Mn", "4c", 0.25, 0.25, 0.25], ["S", "16e", 0.3898, 0.3898, 0.3898], ["S", "16e", 0.8626, 0.8626, 0.8626]], "relaxed_in": "r²SCAN", "starting_structure": "a calculated one from the Alexandria database"}, "ground_state": {"method": "r²SCAN", "program": "dft", "energy_above_hull_meV_per_atom": 9, "band_gap_eV": 0.51, "magnetic_order": "ferrimagnetic"}, "notes_on_the_results": {"notes": ["Both edges belong to the majority spin."]}, "run_times": {"this_property": ["HSE06 single point with band energies (14 atoms, 3×3×3 k-mesh, bands at 4 k-points, spin-polarised): 51 s on 16 vCPUs (AMD EPYC)."]}}